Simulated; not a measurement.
{"formula": "Mg5Se4S", "space_group": "Immm", "property": "relaxed structure and formation energy", "method": {"name": "r²SCAN", "program": "dft", "known_error": "On compounds other than oxides and halides in our tests, it missed measured formation enthalpies by 0.06 eV per atom and volumes by 1.6% on average. Its competing phases and elements may have used one too. Put on one zero, their energies agreed within 0.13 meV per atom in nine of ten, but about one magnetic run in fifty ended in another state."}, "notes": ["A learned potential took the relaxation's first steps, and DFT finished it. No distortion of lower symmetry was looked for, except any that an order of spins or orbitals brings, so the crystal may be unstable against one.", "The hull is built from a list of measured and predicted phases of these elements, in the same method. Most of those were relaxed by a learned potential and then loosely by DFT, which in a few left the potential's cell as it was.", "A label such as Mg1 counts that element's sites, in the structure's order.", "The formation energy is relative to hcp Mg, trigonal Se and orthorhombic S₈.", "Our list of phases has no other structure of this formula, so none was compared.", "The gap in r²SCAN is typically 20 to 30% too narrow, by our tests."], "values": {"formation_energy_eV_per_atom": -1.497, "energy_above_hull_meV_per_atom": 17, "cohesive_energy_eV_per_atom": 3.66, "band_gap_eV": 2.5, "gap_is_direct": true, "least_direct_gap_eV": 2.5, "density_g_per_cm3": 3.92, "volume_Å3_per_atom": 19.9, "magnetic_order": "none", "dimensions_of_bonding": 3, "is_polar": false, "nearest_neighbours_Å": {"Mg–S": 2.64, "Mg–Se": 2.7}, "neighbours": {"Mg1": "4 Se at 2.70 Å and 2 S at 2.71 Å [MgSe₄S₂ octahedron]", "Mg2": "6 Se (2 at 2.71, 2 at 2.72 and 2 at 2.74 Å) [MgSe₆ octahedron]", "Mg3": "2 S at 2.64 Å and 4 Se (2 at 2.71 and 2 at 2.76 Å) [MgS₂Se₄ octahedron]", "Se1": "6 Mg (2 at 2.70, 2 at 2.71 and 2 at 2.74 Å)", "Se2": "6 Mg (2 at 2.71, 2 at 2.72 and 2 at 2.76 Å)", "S": "6 Mg (4 at 2.64 and 2 at 2.71 Å)"}, "shortest_distances_of_other_pairs_Å": {"Mg–Mg": 3.62}, "lowest_mixture_of_other_formulas": [{"formula": "MgSe", "space_group": "P6_3mc", "share_of_atoms": 0.8, "formation_energy_eV_per_atom": -1.473, "structure_is_from": "the Materials Project"}, {"formula": "MgS", "space_group": "Fm-3m", "share_of_atoms": 0.2, "formation_energy_eV_per_atom": -1.677, "structure_is_from": "the Materials Project"}], "energy_above_that_mixture_meV_per_atom": 17}, "structure": {"cell": {"a": 3.83, "b": 5.422, "c": 19.167}, "sites": [["Mg", "2a", 0, 0, 0], ["Mg", "4i", 0, 0, 0.2016], ["Mg", "4i", 0, 0, 0.4055], ["Se", "4j", 0.5, 0, 0.0991], ["Se", "4j", 0.5, 0, 0.302], ["S", "2d", 0.5, 0, 0.5]], "relaxed_in": "r²SCAN", "before_relaxation": {"source": "a calculated one from the Alexandria database", "space_group": "Immm", "cell": {"a": 3.852, "b": 5.455, "c": 19.306}, "sites": [["Mg", "2a", 0, 0, 0], ["Mg", "4i", 0, 0, 0.2019], ["Mg", "4i", 0, 0, 0.4061], ["Se", "4j", 0.5, 0, 0.0992], ["Se", "4j", 0.5, 0, 0.3023], ["S", "2d", 0.5, 0, 0.5]]}}, "notes_on_the_results": {"notes": ["Through their 4 Se and 2 S, Mg1 and Mg3 each share edges with 12 Mg, and corners with 6 Mg (Mg–S/Se–Mg 176 to 180°). Through its 6 Se, Mg2 shares edges with 12 Mg, and corners with 6 Mg (Mg–Se–Mg 177 to 179°).", "The MgSe in the mixture lies 11 meV per atom below a measured form, which is in space group Fm-3m (COD 9008673).", "The relaxed crystal is itself among the listed phases, one from Alexandria.", "No moments survive from a start with parallel spins.", "The band gap is direct, at the zone-boundary point k = (0, 0, 1). The conduction bands are as low at the zone-boundary point k = (0.5, 0, 0.5), to within 0.01 eV. Here k is in the reciprocal axes of the conventional cell."]}, "run_times": {"relaxation_and_ground_state": ["The learned potential PET-MAD, first guess at the structure, which DFT may not use (10 atoms): 11 s on 4 vCPUs (AMD EPYC).", "r²SCAN single point, 2 runs (10 atoms): 6 s (48 k-points, spin-polarised) and 12 s (240 k-points) on 4 vCPUs (Intel Xeon).", "r²SCAN relaxation (10 atoms, 48 k-points, 4 steps): 15 s on 4 vCPUs (Intel Xeon Platinum 8488C).", "r²SCAN single point with band energies, 2 runs (10 atoms, 48 k-points): 8 s (bands at 78 k-points) and 8 s (bands at 9 k-points) on 4 vCPUs.", "Together these used 4.0 vCPU-minutes."]}}